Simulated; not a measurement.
{"material": "amorphous Si₉₂Al₈ oxide", "family": "silicate glasses and oxynitrides", "design": {"base": "Si", "second": "Al", "second_percent": 8, "third": null, "third_percent": 0, "fourth": null, "fourth_percent": 0, "nitrogen": 0}, "nominal_atomic_percent": {"Al": 2.7, "O": 66.22, "Si": 31.08}, "method": "One cell of this glass, which learned potentials quenched from the melt and DFT then relaxed. One cell's values scatter about the glass's. Springs kept the hot anions from pairing. So fast a quench leaves more disorder than a real glass has, and the composition may really crystallise or unmix. VASP then calculated the cells in r²SCAN+rVV10 at one k-point, without spin. A cell counts as relaxed if no force is over 0.15 eV/Å. A learned potential proposes how the ions follow a strain or a field, and directions in which it slides are pinned. That can leave one cell's modulus a fifth too high. The moduli are Voigt's averages, an upper bound. Neighbours are counted within 1.32 times the cation's usual distance to its three nearest anions, and their means are over the cations. The mean bond length averages each kind of bond's median. The formation energy is from the elements' crystals and molecules, whose runs had their own cutoff and k-meshes, with no correction. The electrons' responses are plain r²SCAN's. The spectrum is of independent electrons on a finer mesh, with the empty bands raised by HSE06's shift. Tauc's line is fitted where α is 30,000 to 200,000 per cm, and no gap is given where it ends well below the cells' lowest transitions. The index is at 633 nm, from ε∞ in a finite field, with that spectrum's dispersion.", "check_against_measurements": {"summary": "Against measurements on dense films and bulk glasses of oxides and oxynitrides, this method's mean error, and its root-mean-square error in a change, were: density 1% low and 5% (45 cases); Young's modulus 18% low and 21% (29 cases); index 1% high and 3% (34 cases); dielectric constant κ 3% low and 37% (76 cases); Tauc gap 13% low and 23% (31 cases, and 1 with no value). Over amorphous materials of all sorts, they were 1% high and 2% for 50 bond lengths, and 1% high and 13% for 53 coordination numbers. No formation energy or thermal conductivity was compared.", "properties": {"density": {"bar": "met", "least_change_taken_as_resolved": "12%"}, "Young's modulus": {"bar": "missed, with an error in a change of 21% (23% among films), against a bar of 11% and 64% for predicting no change", "least_change_taken_as_resolved": "26%"}, "refractive index": {"bar": "missed, with an error in a change of 4.1% among films, against a bar of 3.5% and 19% for predicting no change", "least_change_taken_as_resolved": "7%"}, "dielectric constant κ": {"bar": "missed, with an error in a change of 37% (45% among films), against a bar of 15% and 90% for predicting no change", "least_change_taken_as_resolved": "57%"}, "Tauc gap": {"bar": "missed, with an error in a change of 23%, against a bar of 9% and 39% for predicting no change", "least_change_taken_as_resolved": "26%"}, "mean bond length": {"bar": "missed, with an error in a change of 2.7% among films, against a bar of 2% and 22% for predicting no change", "least_change_taken_as_resolved": "4%"}, "mean coordination number": {"bar": "missed, with an error in a change of 13% (15% among films), against a bar of 10% and 69% for predicting no change", "least_change_taken_as_resolved": "17%"}}}, "atoms_in_the_cell": {"Al": 4, "O": 66, "Si": 30}, "density_g_per_cm3": 2.155, "youngs_modulus_gpa": 65.072, "mean_coordination": 4.0, "mean_bond_length_angstrom": 1.632, "formation_energy_ev_per_atom": -2.986, "bulk_modulus_gpa": 33.831, "shear_modulus_gpa": 27.587, "failures": [], "structure_from_the_learned_potential": {"cubic_cell_side_angstrom": 11.587, "positions_angstrom": {"Al": [[8.152, 4.633, 2.285], [10.608, 4.111, 8.487], [8.451, 1.3, 7.625], [4.925, 6.487, 11.214]], "O": [[8.309, 6.398, 1.518], [4.085, 9.614, 6.47], [7.591, 10.917, 3.846], [0.742, 3.526, 0.67], [1.11, 4.288, 5.197], [9.507, 5.397, 8.221], [8.37, 6.527, 10.444], [2.554, 0.978, 9.347], [5.218, 3.435, 5.977], [4.708, 0.487, 0.439], [1.255, 10.381, 10.007], [6.485, 2.269, 11.325], [8.483, 0.592, 9.158], [3.002, 4.918, 6.788], [4.693, 3.892, 8.521], [8.433, 5.58, 3.764], [8.342, 8.73, 0.458], [3.583, 6.348, 0.631], [1.259, 7.115, 1.506], [6.761, 1.95, 4.183], [9.856, 0.136, 6.737], [10.804, 5.791, 0.608], [10.868, 4.015, 10.18], [8.307, 9.555, 9.412], [9.909, 9.996, 4.737], [7.001, 0.823, 1.803], [6.629, 4.149, 1.676], [9.926, 2.447, 7.691], [4.859, 6.454, 9.456], [4.679, 1.008, 5.369], [2.256, 8.129, 10.855], [3.614, 9.487, 9.098], [0.133, 0.572, 8.42], [6.071, 9.382, 8.121], [0.881, 6.666, 6.44], [1.385, 5.646, 10.86], [4.311, 3.001, 1.038], [3.208, 2.29, 7.219], [10.893, 9.015, 6.948], [4.125, 1.07, 2.846], [11.099, 1.414, 1.607], [6.22, 7.363, 0.247], [2.295, 2.048, 4.389], [7.003, 11.214, 11.037], [8.217, 8.332, 3.54], [4.665, 0.066, 8.076], [9.576, 10.201, 2.191], [9.645, 10.8, 11.202], [7.806, 7.384, 8.017], [2.194, 1.366, 1.121], [2.315, 11.414, 6.988], [10.902, 8.541, 0.583], [9.15, 1.299, 3.369], [11.317, 2.763, 3.735], [0.423, 1.224, 10.846], [9.402, 3.496, 2.009], [1.373, 8.323, 8.37], [1.592, 9.116, 5.803], [2.846, 11.008, 4.472], [7.039, 1.611, 6.733], [5.517, 4.679, 10.957], [0.537, 4.347, 7.716], [7.035, 4.978, 8.77], [8.317, 9.668, 6.806], [0.351, 1.8, 6.044], [10.459, 7.191, 2.816]], "Si": [[0.894, 2.741, 4.821], [8.369, 10.974, 10.191], [1.101, 0.364, 9.699], [9.805, 10.041, 6.331], [0.118, 4.72, 11.33], [10.219, 2.286, 2.653], [5.957, 2.013, 5.597], [11.013, 1.277, 7.203], [5.521, 5.007, 9.289], [3.24, 0.833, 7.893], [4.016, 3.684, 7.068], [6.313, 0.757, 0.341], [2.712, 10.26, 5.895], [8.239, 6.076, 8.87], [7.789, 7.257, 0.176], [7.609, 8.964, 8.091], [4.627, 10.014, 7.957], [9.681, 9.595, 0.698], [8.867, 6.937, 3.052], [3.459, 0.917, 4.286], [0.768, 8.226, 6.883], [8.798, 9.861, 3.564], [5.763, 3.507, 0.515], [0.729, 1.913, 0.674], [2.134, 6.787, 0.168], [1.368, 5.099, 6.584], [11.245, 7.152, 1.39], [2.124, 9.077, 9.583], [3.779, 1.492, 1.332], [7.593, 0.872, 3.294]]}}, "structure_relaxed_by_dft": {"cubic_cell_side_angstrom": 11.562, "positions_angstrom": {"Al": [[8.139, 4.62, 2.271], [10.584, 4.097, 8.469], [8.439, 1.309, 7.599], [4.913, 6.469, 11.184]], "O": [[8.284, 6.383, 1.52], [4.088, 9.598, 6.463], [7.557, 10.893, 3.844], [0.719, 3.514, 0.69], [1.108, 4.28, 5.192], [9.5, 5.393, 8.192], [8.359, 6.506, 10.418], [2.535, 0.992, 9.328], [5.203, 3.438, 5.957], [4.698, 0.471, 0.419], [1.254, 10.362, 10.02], [6.475, 2.258, 11.278], [8.478, 0.599, 9.128], [2.997, 4.927, 6.78], [4.68, 3.871, 8.506], [8.431, 5.546, 3.76], [8.339, 8.711, 0.451], [3.58, 6.296, 0.634], [1.266, 7.083, 1.523], [6.727, 1.957, 4.154], [9.823, 0.147, 6.718], [10.769, 5.781, 0.623], [10.82, 4.004, 10.167], [8.334, 9.534, 9.376], [9.892, 9.986, 4.723], [6.994, 0.819, 1.783], [6.615, 4.134, 1.671], [9.908, 2.451, 7.679], [4.842, 6.441, 9.429], [4.664, 1.004, 5.359], [2.266, 8.097, 10.843], [3.607, 9.485, 9.094], [0.125, 0.545, 8.397], [6.066, 9.382, 8.138], [0.853, 6.649, 6.45], [1.369, 5.625, 10.844], [4.3, 2.986, 1.012], [3.181, 2.298, 7.192], [10.862, 9.007, 6.944], [4.123, 1.065, 2.828], [11.075, 1.385, 1.621], [6.205, 7.356, 0.23], [2.292, 2.044, 4.366], [7.001, 11.174, 11.0], [8.194, 8.313, 3.544], [4.657, 0.087, 8.061], [9.545, 10.189, 2.185], [9.648, 10.788, 11.173], [7.785, 7.371, 7.991], [2.185, 1.356, 1.108], [2.308, 11.388, 6.971], [10.899, 8.529, 0.586], [9.121, 1.299, 3.38], [11.284, 2.766, 3.729], [0.4, 1.233, 10.818], [9.383, 3.479, 1.984], [1.365, 8.317, 8.367], [1.587, 9.089, 5.797], [2.838, 10.977, 4.453], [7.029, 1.613, 6.706], [5.523, 4.673, 10.927], [0.548, 4.315, 7.714], [7.023, 4.964, 8.737], [8.285, 9.656, 6.775], [0.357, 1.788, 6.029], [10.434, 7.192, 2.82]], "Si": [[0.893, 2.735, 4.807], [8.373, 10.954, 10.159], [1.088, 0.363, 9.685], [9.777, 10.03, 6.316], [0.1, 4.704, 11.318], [10.192, 2.273, 2.651], [5.939, 2.014, 5.578], [10.992, 1.277, 7.189], [5.511, 4.994, 9.26], [3.224, 0.844, 7.875], [4.002, 3.685, 7.049], [6.304, 0.744, 0.322], [2.711, 10.231, 5.878], [8.226, 6.064, 8.841], [7.775, 7.242, 0.173], [7.598, 8.952, 8.071], [4.622, 10.007, 7.951], [9.674, 9.583, 0.695], [8.847, 6.917, 3.06], [3.452, 0.91, 4.266], [0.758, 8.212, 6.883], [8.77, 9.846, 3.558], [5.757, 3.494, 0.503], [0.716, 1.899, 0.68], [2.135, 6.755, 0.18], [1.363, 5.089, 6.581], [11.227, 7.141, 1.4], [2.124, 9.06, 9.583], [3.77, 1.476, 1.314], [7.565, 0.871, 3.283]]}}, "run_times": ["melt and quench on the learned potential PET-MAD-S 1.6 (with VASP's single points, to correct its pressure), 6 runs (98 to 101 atoms): 4,566 to 6,691 s each on 4 vCPUs (AMD EPYC).", "r²SCAN+rVV10 relaxation in VASP, 6 runs (98 to 101 atoms): 237 to 413 s each on 16 vCPUs (AMD EPYC, Intel Xeon).", "r²SCAN response to a field in VASP, 4 runs (98 to 101 atoms): 972 to 2,317 s each on 16 vCPUs (AMD EPYC).", "r²SCAN response to a field in VASP (again, by damped steps, as the Born charges had missed their sum rule), 4 runs (98 to 101 atoms): 1,485 to 3,186 s each on 16 vCPUs (AMD EPYC).", "r²SCAN+rVV10 force constants in VASP, 4 runs (98 to 101 atoms): 339 to 681 s each on 16 vCPUs (AMD EPYC, Intel Xeon).", "r²SCAN+rVV10 elastic constants in VASP, 6 runs (98 to 101 atoms): 630 to 1,342 s each on 16 vCPUs (AMD EPYC, Intel Xeon).", "HSE06 levels in VASP, 4 runs (98 to 101 atoms): 115 to 207 s each on 16 vCPUs (AMD EPYC).", "r²SCAN optical spectrum in VASP, 4 runs (98 to 101 atoms): 418 to 1,076 s each on 16 vCPUs (AMD EPYC)."]}